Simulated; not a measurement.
{"formula": "TiMoCo6", "space_group": "Pmm2", "property": "plasma frequency and Fermi velocity", "method": {"name": "r²SCAN", "program": "The DFT code and BoltzTraP2 26.3.1", "known_error": "In our tests on 28 metals, its plasma frequencies missed the measured ones by 13% in the median and were mostly too high, most of all in the magnets Fe and FeSn, at 1.7 and 2.6 times the measured."}, "notes": ["BoltzTraP2 interpolated the bands from 476 irreducible k-points. The sums over the Fermi surface are at 300 K, without spin–orbit coupling. The plasma frequency is Drude's, unscreened. All electrons are taken to have one mean free path λ, which isn't calculated. Correlations that make electrons heavier are left out.", "These are the figures of the magnetic order that is given, and can change much with that order.", "The remaining notes are on the crystal's structure and ground state.", "r²SCAN puts the magnetic metals Cr, Fe and Co too low in energy beside many of their compounds, so one that has been made can seem unstable, most of all where that element is among its competing phases.", "r²SCAN can give a metal moments that are too large, or that the real one lacks, and can choose the wrong order."], "structure": {"cell": {"a": 4.141, "b": 4.978, "c": 4.611}, "sites": [["Ti", "1a", 0, 0, 0], ["Mo", "1d", 0.5, 0.5, 0.2426], ["Co", "1b", 0, 0.5, 0.9368], ["Co", "1c", 0.5, 0, 0.3056], ["Co", "2g", 0, 0.2599, 0.473], ["Co", "2h", 0.5, 0.2395, 0.7679]], "relaxed_in": "r²SCAN", "starting_structure": "a calculated one, made by putting other elements into a structure from the Materials Project or the Crystallography Open Database and relaxing it with the learned potential PET-OMat"}, "values": {"plasma_frequency_eV": 2.47, "rms_fermi_velocity_1e5_m_per_s": 1.79, "resistivity_times_mean_free_path_1e-16_ohm_m2": 15.8, "lowest_plasma_frequency_eV": 1.82, "highest_plasma_frequency_eV": 3.07, "resistivity_times_mean_free_path_along_best_axis_1e-16_ohm_m2": 10.5, "resistivity_times_mean_free_path_along_worst_axis_1e-16_ohm_m2": 28.3}, "ground_state": {"method": "r²SCAN", "program": "dft", "energy_above_hull_meV_per_atom": 95, "magnetic_order": "antiferromagnetic"}, "notes_on_the_results": {"notes": ["The plasma frequency is 3.07 eV along b, 2.37 along a and 1.82 along c, with a root mean square of 2.47. On their own k-mesh, these sums have 0.86 states per eV and atom at the Fermi level.", "The resistivity times λ is 10.5 × 10⁻¹⁶ Ω m² along b, 16.7 along a and 28.3 along c, with a harmonic mean of 15.8."]}, "run_times": {"this_property": ["r²SCAN single point with band energies, 6 runs (16 atoms, 480 k-points, spin-polarised): from 40 s (bands at 80 k-points) to 1.8 min (bands at 320 k-points) on 16 vCPUs (AMD EPYC), summing to 7.8 min.", "BoltzTraP2, band interpolation and Boltzmann transport, 3 runs (16 atoms, 24 bands): from 6 s (80 irreducible k-points) to 6 s (476 irreducible k-points) on 4 vCPUs (AMD EPYC), summing to 18 s.", "Together these used 2.1 vCPU-hours."]}}